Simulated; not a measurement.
{"formula": "Yb(OH)2Cl", "space_group": "Pnma", "property": "Bader charges", "method": {"name": "r²SCAN+rVV10, with Bader's analysis of the density", "program": "our DFT code", "known_error": "In our tests on over 100 crystals, our DFT code's and VASP's mean charges of an element differed by 0.01 e in the median, and by about 0.3 e at most, in perchlorates, where our DFT code's match a calculation with all the electrons."}, "notes": ["A Bader charge is not an oxidation state: in a salt it's usually smaller, and in an alloy it also counts how the atoms share the space.", "Our own script averages the atoms' charges, and gives any maximum of the density on a bond between two like atoms of a non-metal or metalloid to those atoms.", "The values leave out spin–orbit coupling.", "The remaining notes are on the crystal's structure and ground state.", "r²SCAN binds trivalent Yb too weakly, by about 0.6 eV for each Yb atom beyond its usual error, and divalent YbCl₂ by 0.4, in our tests against measurement. It also puts Yb's filled 4f levels too high, which narrows the gap of a compound of divalent Yb or closes it.", "Beside the open 4f shell of trivalent Ce, Eu or Yb, the gap in r²SCAN+rVV10 usually opens at the 4f levels, and was 4 to 8 times too narrow in our tests on five oxides.", "r²SCAN+rVV10 can choose the wrong magnetic order, or give one to a crystal that really has none."], "structure": {"cell": {"a": 12.559, "b": 3.53, "c": 6.11}, "sites": [["Yb", "4c", 0.0546, 0.25, 0.2515], ["O", "4c", 0.0453, 0.25, 0.8678], ["O", "4c", 0.4185, 0.25, 1.0014], ["H", "4c", 0.1165, 0.25, 0.8063], ["H", "4c", 0.3453, 0.25, 0.0515], ["Cl", "4c", 0.2869, 0.25, 0.6054]], "relaxed_in": "r²SCAN+rVV10", "starting_structure": "a calculated one from the Materials Project"}, "values": {"mean_charges_e": {"Yb": 2.21, "O": -1.32, "H": 0.59, "Cl": -0.77}, "mean_basin_volumes_Å3": {"Yb": 12.2, "O": 12.8, "H": 2.0, "Cl": 25.9}}, "ground_state": {"method": "r²SCAN+rVV10", "program": "our DFT code", "energy_above_hull_meV_per_atom": 0, "magnetic_order": "antiferromagnetic"}, "run_times": {"this_property": ["Our DFT code, r²SCAN+rVV10 single point with Bader charges (24 atoms, 162 k-points, spin-polarised): 3.0 min on 16 vCPUs (AMD EPYC)."]}}